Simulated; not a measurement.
{"formula": "CaB3O3(OH)5·4H2O", "space_group": "P2_1/c", "property": "relaxed structure and ground state", "method": {"name": "LDA", "program": "dft", "in_general": "The crystal is relaxed with density functional theory in a plane-wave PAW code, using LDA, the local density approximation, with spin. DFT starts from a learned potential's guess (PET-MAD or PET-OMat) where that lies near the starting structure, and from the starting structure too where the guess goes far. A few collinear magnetic orders are tried wherever a moment survives, and the relaxation keeps the starting symmetry unless such an order lowers it. All this is at 0 K, for perfectly ordered crystals, without zero-point energy, spin–orbit coupling, a Hubbard U or long-range dispersion forces.", "caveats": ["Its PAW files were made for PBE, and in tests two programs' LDA formation energies typically differed by 0.01 eV per atom, and by 0.02 in oxides."]}, "values": {"volume_Å3_per_atom": 7.48, "density_g_per_cm3": 2.13, "formation_energy_eV_per_atom": -1.856, "band_gap_eV": 5.38, "least_direct_gap_eV": 5.38, "magnetic_order": "none"}, "structure": {"cell": {"a": 7.988, "b": 11.686, "c": 10.24, "beta": 114.84}, "sites": [["Ca", "4e", 0.1698, 0.1302, 0.0362], ["H", "4e", 0.0283, 0.711, 0.7923], ["H", "4e", 0.1797, 0.7258, 0.0183], ["H", "4e", 0.2397, -0.0359, 0.4644], ["H", "4e", 0.1751, 0.1191, 0.5848], ["H", "4e", 0.3054, 0.089, 0.3357], ["H", "4e", 0.3363, 0.611, 0.6517], ["H", "4e", 0.3312, 0.606, 0.8348], ["H", "4e", 0.3772, 0.1657, 0.6068], ["H", "4e", 0.2753, 0.1187, 0.8211], ["H", "4e", 0.3516, 0.7419, 0.815], ["H", "4e", 0.3651, 0.2258, 0.3433], ["H", "4e", 0.4437, 0.625, 0.1578], ["H", "4e", 0.5076, 0.6078, 0.5703], ["B", "4e", 0.022, 0.5381, 0.7591], ["B", "4e", 0.1773, 0.6122, 0.4278], ["B", "4e", 0.2207, 0.5745, 0.2051], ["O", "4e", -0.0018, 0.6556, 0.7112], ["O", "4e", 0.0251, 0.5317, 0.3681], ["O", "4e", 0.1012, 0.015, 0.6687], ["O", "4e", 0.0949, 0.7176, 0.45], ["O", "4e", 0.2136, 0.5152, 0.8617], ["O", "4e", 0.2396, 0.1797, 0.5556], ["O", "4e", 0.2638, 0.6347, 0.3279], ["O", "4e", 0.3005, 0.6022, 0.1136], ["O", "4e", 0.318, 0.5654, 0.5617], ["O", "4e", 0.3665, 0.1494, 0.2954], ["O", "4e", 0.3711, 0.1492, 0.9114], ["O", "4e", 0.4047, 0.6654, 0.8061]], "relaxed_in": "LDA", "starting_structure": "one from the Crystallography Open Database (Clark, Acta Crystallographica, 1959, doi:10.1107/S0365110X59000457), to which we added H by geometry", "before_relaxation": {"space_group": "P2_1/c", "cell": {"a": 8.405, "b": 12.06, "c": 10.63, "beta": 114}, "sites": [["Ca", "4e", 0.16, 0.129, 0.022], ["H", "4e", 0.0565, 0.7186, 0.7778], ["H", "4e", 0.154, 0.7328, 0.0218], ["H", "4e", 0.2016, 0.0012, 0.4505], ["H", "4e", 0.2063, 0.1214, 0.6147], ["H", "4e", 0.2621, 0.113, 0.2819], ["H", "4e", 0.3215, 0.5918, 0.6401], ["H", "4e", 0.3351, 0.6268, 0.8426], ["H", "4e", 0.3404, 0.1774, 0.5594], ["H", "4e", 0.3449, 0.0835, 0.882], ["H", "4e", 0.3817, 0.7485, 0.8033], ["H", "4e", 0.3879, 0.2204, 0.3163], ["H", "4e", 0.4121, 0.5927, 0.134], ["H", "4e", 0.4874, 0.6446, 0.5036], ["B", "4e", 0.024, 0.533, 0.768], ["B", "4e", 0.165, 0.608, 0.427], ["B", "4e", 0.211, 0.578, 0.206], ["O", "4e", 0.01, 0.652, 0.72], ["O", "4e", 0.018, 0.532, 0.361], ["O", "4e", 0.081, 0.01, 0.664], ["O", "4e", 0.088, 0.708, 0.457], ["O", "4e", 0.213, 0.514, 0.863], ["O", "4e", 0.216, 0.166, 0.54], ["O", "4e", 0.248, 0.631, 0.326], ["O", "4e", 0.29, 0.601, 0.123], ["O", "4e", 0.296, 0.56, 0.548], ["O", "4e", 0.356, 0.15, 0.264], ["O", "4e", 0.385, 0.149, 0.943], ["O", "4e", 0.414, 0.669, 0.812]]}}, "notes_on_the_results": {"notes": ["Relaxed CaB₃O₃(OH)₅·4H₂O: space group P2_1/c, 116 atoms in the primitive cell, 7.48 Å³ per atom, 2.13 g/cm³", "Neighbours: Ca has 8 O at 2.28 to 2.54 Å. H1, H3, H4, H5, H6, H7, H8, H10, H11 and H13 have 1 O at 0.99 to 1.04 Å, and face 1 O at 1.50 to 1.73 Å (O–H···O 163 to 179°). H2 has 1 O at 0.99 Å, and faces 1 O at 1.78 Å (O–H···O 168°). H9 has 1 O at 0.99 Å, and faces 1 O at 2.00 Å (O–H···O 164°). H12 has 2 O at 1.07 and 1.41 Å (174° apart). B1 and B2 have 4 O at 1.44 to 1.48 Å. B3 has 3 O (1 at 1.35, 1 at 1.36 and 1 at 1.38 Å). O1, O4 and O9 have 1 H at 0.99 to 1.02 Å, 1 B at 1.44 to 1.47 Å and 1 Ca at 2.33 to 2.54 Å. O2 has 2 B at 1.45 Å (127° apart) and 2 Ca at 2.45 and 2.49 Å. O3 and O7 have 2 B at 1.35 to 1.48 Å (123° apart). O5 and O8 have 1 H at 1.01 to 1.07 Å and 1 B at 1.38 to 1.47 Å. O6 and O11 have 2 H at 0.99 to 1.03 Å (108° apart) and 1 Ca at 2.28 to 2.45 Å. O10 has 3 H (1 at 1.02, 1 at 1.04 and 1 at 1.41 Å) and 1 Ca at 2.46 Å. O12 has 2 H at 1.01 and 1.03 Å (105° apart). The shortest Ca–Ca distance is 3.93 Å.", "The strongest bonds, judged by their lengths, form chains and separate H₂O groups, and the shortest contact between those is H–O at 1.52 Å. Between atoms other than H it is O–O at 2.54 Å.", "DFT ends in this structure both from the starting structure and from a learned potential's guess.", "Formation energy: −1.856 eV per atom, from fcc Ca (space group Fm-3m), H₂ molecules, α-rhombohedral B (space group R-3m) and O₂ molecules.", "Magnetism: no moments survive from a start with parallel spins.", "Band gap (LDA): 5.38 eV, direct, at Γ."]}, "run_times": {"this_calculation": ["The learned potential PET-MAD, first guess at the structure, which DFT may not use (116 atoms): 77 s on 4 vCPUs (AMD EPYC).", "LDA single point, 2 runs (116 atoms, 12 k-points, spin-polarised): 66 to 79 s each on 16 vCPUs (Intel Xeon).", "LDA relaxation, 4 runs (116 atoms): from 26 s (48 k-points, 2 steps) to 2.1 min (12 k-points, 11 steps) on 16 vCPUs, summing to 4.1 min.", "LDA single point with band energies, 2 runs (116 atoms, 12 k-points): 19 s (bands at 5 k-points) and 39 s (bands at 62 k-points) on 16 vCPUs.", "Together these used 2.1 vCPU-hours."]}}